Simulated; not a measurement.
{"formula": "MgAu3In", "space_group": "Cm", "property": "orbital make-up of the electronic states", "method": {"name": "r²SCAN, with Löwdin's projections of the states", "program": "our DFT code", "known_error": "In our tests on 61 crystals, our DFT code and VASP agreed within 0.05 eV on a centre and 1 point on a share nine times in ten, but another choice of orbitals often changes a share by 10 to 60% of itself, and typically moves a centre by 0.1 eV, or by 0.3 for an early metal's d and 0.7 for a metal's p."}, "notes": ["Our DFT code projects the states on free atoms' orbitals, made orthogonal by Löwdin's method, and our own script averages over energy, so counts and shares are approximate.", "A shell's centre is the mean energy of the middle 80% of its filled states, over all its element's atoms, and its marks are the means around their 10% and 90% points. Its count includes its share of the bonds, so a formally empty shell has one too.", "Energies are from the Fermi level, and states are counted down to −12 eV, or −17 for In 5s and In 5p. A shell may have gaps between its marks, so its centre is a mean and needn't be a level. Weight in a distant band can pull a mark far out, and the centre too.", "Densities of states are of both spins, and are converged to about 5%, except beside narrow peaks and in dips. Those at the Fermi level are averaged over about 0.1 eV, so beside a steep edge they take in its tail.", "These states are calculated without spin–orbit coupling, which would split Au 5d and In 5p."], "caution": "Some of these results are doubtful; see the notes after them.", "structure": {"cell": {"a": 9.358, "b": 3.968, "c": 6.705, "beta": 132.49}, "sites": [["Mg", "2a", 0, 0, 0], ["Au", "2a", 0.2268, 0, 0.8553], ["Au", "2a", 0.3805, 0, 0.6021], ["Au", "2a", 0.7751, 0, 0.2013], ["In", "2a", 0.5906, 0, 0.4366]], "relaxed_in": "r²SCAN", "starting_structure": "a calculated one from the Alexandria database"}, "values": {"filled_shells": {"Au 5d": {"electrons_per_atom": 9.7, "centre_eV": -5.03, "lower_mark_eV": -6.5, "upper_mark_eV": -3.5}, "In 5s": {"electrons_per_atom": 1.4, "centre_eV": -6.19, "lower_mark_eV": -9.2, "upper_mark_eV": -1.3}, "In 5p": {"electrons_per_atom": 2.7, "centre_eV": -3.98, "lower_mark_eV": -7.5, "upper_mark_eV": -0.7}}, "states_at_the_fermi_level_per_eV_per_atom": 0.23, "mean_states_per_eV_per_atom_in_ranges_from_the_fermi_level": {"−1.5 to 0 eV": 0.26, "−0.3 to 0 eV": 0.23, "0 to 0.3 eV": 0.26, "0 to 1.5 eV": 0.3}, "shares_at_the_fermi_level_percent": {"In 5p": 28, "Au 5d": 14, "In 5s": 9, "the rest": 49}, "states_at_the_fermi_level_per_eV_per_atom_of_its_element": {"Au 5d": 0.054, "In 5s": 0.1, "In 5p": 0.32}}, "ground_state": {"method": "r²SCAN", "program": "our DFT code", "energy_above_hull_meV_per_atom": 54, "magnetic_order": "none"}, "notes_on_the_results": {"notes": ["Within 1.5 eV of the Fermi level the density of states, per eV and atom and averaged over about 0.1 eV, is highest (0.33) at +1.30 eV. Within 1.5 eV of the Fermi level it is lowest (0.22) at −0.45 eV.", "The rest of the states lies in shells that aren't named, such as most elements' outer s, or in no orbital, as between the atoms. At the Fermi level it is so large that the named shells are a poor description. Most metals' empty p shells aren't projected on, so their neighbours' counts and shares take in part of that weight."]}, "run_times": {"this_property": ["Our DFT code, r²SCAN single point with density of states (5 atoms, 10×10×10 k-mesh, 19×19×19 k-mesh for the density of states): 42 s on 16 vCPUs (AMD EPYC)."]}}